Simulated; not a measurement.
{"material": "amorphous Dy₂Hf₂O₇ on GaN", "family": "amorphous insulators on GaN and silicon carbide", "design": {"channel": "GaN", "host": "Hf", "guest": "Dy", "share": 0.5, "nitrogen": 0}, "what": "one periodic stack of partly crystallised Dy₂Hf₂O₇ and GaN(0001), with two interfaces", "formula": "Dy18Ga120Hf18H18N120O72", "method": "Quenched from the melt with the learned potential PET-MAD, and partly relaxed in r²SCAN (our DFT code) with the channel's inner planes held. The barriers use this stack's line-up, HSE06 edges for the channel, and dielectric-dependent PBE0 edges for the vibrating glass. The channel is two mirrored halves, whose backs are capped with hydrogen and face each other across a gap.", "check_against_measurements": {"summary": "Barriers for holes were compared with 18 photoemission values from three groups, mostly of simple oxides on GaN. A change of insulator within one group's values was 0.63 eV off, against 1.03 eV for predicting no change, but among the metal oxides alone it was hardly better than predicting no change. Barriers for electrons failed the same check (1.6 eV off, no better than no change), and oxynitrides, the interface's own dipole and the other properties are unchecked.", "properties": {"barrier for holes": {"bar": "missed, with an error in a change of 0.63 eV, where 0.5 was allowed and predicting no change gives 1.03", "least_change_taken_as_resolved": "0.65 eV"}}, "failed": {"barrier for electrons": "an error in a change of 1.63 eV, against a bar of 0.50 and 1.60 for predicting no change"}}, "known_limit": "Against 12 measured cases on GaN and SiC, ten of this method's conduction edges were within about 0.8 eV, as often high as low. MgO's was about 3 eV too low, and that of an oxide of Al and Ti 1.5 eV too high. So a change in the barrier for electrons between insulators was no better than predicting none. Where our DFT code holds a lanthanide's 4f shell in the core, it uses pslibrary's PAW files with an added f projector. That projector was set by agreement with VASP, so a repeat in VASP isn't wholly independent.", "caveats": ["The learned potential treated Dy as Y. DFT has Dy with its 4f shell in the core, so the edges leave out any 4f levels.", "By our own rule, a cell is partly crystallised if its cations' strongest Bragg peak is over half a perfect crystal's. Glassy ones have 0.15 to 0.4 of it, and some lie between.", "The hybrid's gaps of these glasses can miss those of real films by about 2 eV either way. Silica's is 9.9 eV against a measured 8.9 (Afanas'ev and Stesmans, 2000), and MgO's barriers on GaN are 2.3 eV for holes and 0.1 for electrons, against a measured 1.2 and 2.8 (Supardan and colleagues, 2019)."], "against_photoemission": "This very pair wasn't compared. In the check's HfO₂ on GaN, the barrier for holes is 0.31 eV above the median of 2 series of measurements (whose values span 1.3 eV). This design may miss by another amount.", "quench_ps": 13.8, "partly_crystallised": true, "strongest_bragg_peak_of_the_cations": 0.522, "barriers_ev": {"electrons": 1.508, "holes": 1.406}, "r2scan_gap_at_one_k_point_ev": 2.223, "largest_force_left_ev_angstrom": 0.072, "structure_from_learned_potential": {"lattice_angstrom": [[9.567, 5.524, 0.0], [-9.567, 5.524, 0.0], [0.0, 0.0, 45.092]], "sites_fractional": [["Ga", 0.9972, 0.4971, 0.6224], ["Ga", 0.1665, 0.8375, 0.6246], ["Ga", 0.0035, 0.0063, 0.622], ["Ga", 0.1646, 0.3329, 0.6216], ["Ga", 0.3312, 0.6659, 0.6244], ["Ga", 0.3391, 0.1715, 0.62], ["Ga", 0.5022, 0.5038, 0.623], ["Ga", 0.6682, 0.8354, 0.621], ["Ga", 0.4935, 0.995, 0.6203], ["Ga", 0.6684, 0.3431, 0.6209], ["Ga", 0.8334, 0.6711, 0.6246], ["Ga", 0.8212, 0.1661, 0.6242], ["N", 0.1662, 0.6691, 0.6098], ["N", 0.3289, 0.9986, 0.6071], ["N", 0.1699, 0.1697, 0.6073], ["N", 0.3335, 0.5018, 0.609], ["N", 0.4977, 0.8293, 0.6077], ["N", 0.5014, 0.34, 0.6069], ["N", 0.6682, 0.6684, 0.6081], ["N", 0.8345, 0.0057, 0.6087], ["N", 0.6595, 0.1692, 0.6079], ["N", 0.8367, 0.5075, 0.6082], ["N", 0.9992, 0.8351, 0.6092], ["N", 0.9943, 0.3291, 0.6082], ["Ga", 0.1671, 0.6675, 0.5657], ["Ga", 0.3321, 0.9991, 0.5643], ["Ga", 0.1669, 0.167, 0.5644], ["Ga", 0.3338, 0.5007, 0.5653], ["Ga", 0.4993, 0.8319, 0.5646], ["Ga", 0.5003, 0.3345, 0.5642], ["Ga", 0.6673, 0.6665, 0.5649], ["Ga", 0.8339, 0.0015, 0.5651], ["Ga", 0.6662, 0.1671, 0.5647], ["Ga", 0.8343, 0.5018, 0.5649], ["Ga", 0.9999, 0.8329, 0.5655], ["Ga", 0.9988, 0.3323, 0.5651], ["N", 0.0, 0.5, 0.5504], ["N", 0.1667, 0.8333, 0.5504], ["N", 0.0, 0.0, 0.5504], ["N", 0.1667, 0.3333, 0.5504], ["N", 0.3333, 0.6667, 0.5504], ["N", 0.3333, 0.1667, 0.5504], ["N", 0.5, 0.5, 0.5504], ["N", 0.6667, 0.8333, 0.5504], ["N", 0.5, 0.0, 0.5504], ["N", 0.6667, 0.3333, 0.5504], ["N", 0.8333, 0.6667, 0.5504], ["N", 0.8333, 0.1667, 0.5504], ["Ga", 0.0, 0.5, 0.507], ["Ga", 0.1667, 0.8333, 0.507], ["Ga", 0.0, 0.0, 0.507], ["Ga", 0.1667, 0.3333, 0.507], ["Ga", 0.3333, 0.6667, 0.507], ["Ga", 0.3333, 0.1667, 0.507], ["Ga", 0.5, 0.5, 0.507], ["Ga", 0.6667, 0.8333, 0.507], ["Ga", 0.5, 0.0, 0.507], ["Ga", 0.6667, 0.3333, 0.507], ["Ga", 0.8333, 0.6667, 0.507], ["Ga", 0.8333, 0.1667, 0.507], ["N", 0.1667, 0.6667, 0.4928], ["N", 0.3333, 1.0, 0.4928], ["N", 0.1667, 0.1667, 0.4928], ["N", 0.3333, 0.5, 0.4928], ["N", 0.5, 0.8333, 0.4928], ["N", 0.5, 0.3333, 0.4928], ["N", 0.6667, 0.6667, 0.4928], ["N", 0.8333, 1.0, 0.4928], ["N", 0.6667, 0.1667, 0.4928], ["N", 0.8333, 0.5, 0.4928], ["N", 0.0, 0.8333, 0.4928], ["N", 1.0, 0.3333, 0.4928], ["Ga", 0.1667, 0.6667, 0.4494], ["Ga", 0.3333, 1.0, 0.4494], ["Ga", 0.1667, 0.1667, 0.4494], ["Ga", 0.3333, 0.5, 0.4494], ["Ga", 0.5, 0.8333, 0.4494], ["Ga", 0.5, 0.3333, 0.4494], ["Ga", 0.6667, 0.6667, 0.4494], ["Ga", 0.8333, 1.0, 0.4494], ["Ga", 0.6667, 0.1667, 0.4494], ["Ga", 0.8333, 0.5, 0.4494], ["Ga", 0.0, 0.8333, 0.4494], ["Ga", 1.0, 0.3333, 0.4494], ["N", 0.0, 0.5, 0.4352], ["N", 0.1667, 0.8333, 0.4352], ["N", 0.0, 0.0, 0.4352], ["N", 0.1667, 0.3333, 0.4352], ["N", 0.3333, 0.6667, 0.4352], ["N", 0.3333, 0.1667, 0.4352], ["N", 0.5, 0.5, 0.4352], ["N", 0.6667, 0.8333, 0.4352], ["N", 0.5, 0.0, 0.4352], ["N", 0.6667, 0.3333, 0.4352], ["N", 0.8333, 0.6667, 0.4352], ["N", 0.8333, 0.1667, 0.4352], ["Ga", 0.0, 0.5, 0.3918], ["Ga", 0.1667, 0.8333, 0.3918], ["Ga", 0.0, 0.0, 0.3918], ["Ga", 0.1667, 0.3333, 0.3918], ["Ga", 0.3333, 0.6667, 0.3918], ["Ga", 0.3333, 0.1667, 0.3918], ["Ga", 0.5, 0.5, 0.3918], ["Ga", 0.6667, 0.8333, 0.3918], ["Ga", 0.5, 0.0, 0.3918], ["Ga", 0.6667, 0.3333, 0.3918], ["Ga", 0.8333, 0.6667, 0.3918], ["Ga", 0.8333, 0.1667, 0.3918], ["N", 0.1667, 0.6667, 0.3776], ["N", 0.3333, 1.0, 0.3776], ["N", 0.1667, 0.1667, 0.3776], ["N", 0.3333, 0.5, 0.3776], ["N", 0.5, 0.8333, 0.3776], ["N", 0.5, 0.3333, 0.3776], ["N", 0.6667, 0.6667, 0.3776], ["N", 0.8333, 1.0, 0.3776], ["N", 0.6667, 0.1667, 0.3776], ["N", 0.8333, 0.5, 0.3776], ["N", 0.0, 0.8333, 0.3776], ["N", 1.0, 0.3333, 0.3776], ["H", 0.3333, 1.0, 0.355], ["H", 0.1667, 0.1667, 0.355], ["H", 0.3333, 0.5, 0.355], ["H", 0.5, 0.8333, 0.355], ["H", 0.6667, 0.6667, 0.355], ["H", 0.6667, 0.1667, 0.355], ["H", 0.8333, 0.5, 0.355], ["H", 0.0, 0.8333, 0.355], ["H", 1.0, 0.3333, 0.355], ["Ga", 0.0004, 0.4969, 0.0001], ["Ga", 0.1704, 0.8325, 0.9986], ["Ga", 0.0015, 0.998, 0.9977], ["Ga", 0.1621, 0.3283, 0.9994], ["Ga", 0.3302, 0.6629, 0.0023], ["Ga", 0.3305, 0.1683, 0.996], ["Ga", 0.5008, 0.4995, 0.0025], ["Ga", 0.6664, 0.831, 0.0079], ["Ga", 0.4991, 0.9991, 0.0005], ["Ga", 0.6652, 0.3309, 0.9996], ["Ga", 0.8387, 0.6635, 0.0004], ["Ga", 0.8295, 0.1671, 0.9991], ["N", 0.1653, 0.6655, 0.0149], ["N", 0.3331, 0.0025, 0.0128], ["N", 0.1648, 0.1646, 0.0136], ["N", 0.33, 0.4955, 0.0146], ["N", 0.499, 0.8316, 0.0153], ["N", 0.4973, 0.33, 0.0138], ["N", 0.6715, 0.6667, 0.0154], ["N", 0.834, 0.0006, 0.0129], ["N", 0.6642, 0.1641, 0.0144], ["N", 0.8327, 0.4942, 0.0148], ["N", 0.0037, 0.8339, 0.0133], ["N", 0.9977, 0.3289, 0.0144], ["Ga", 0.1655, 0.6667, 0.0578], ["Ga", 0.3326, 0.001, 0.0566], ["Ga", 0.1674, 0.1667, 0.0567], ["Ga", 0.3321, 0.4985, 0.0578], ["Ga", 0.4985, 0.8336, 0.0589], ["Ga", 0.4991, 0.3312, 0.0571], ["Ga", 0.6677, 0.6651, 0.0589], ["Ga", 0.8363, 0.0027, 0.0577], ["Ga", 0.6667, 0.1669, 0.0575], ["Ga", 0.8332, 0.4986, 0.0576], ["Ga", 0.0012, 0.8339, 0.0568], ["Ga", 0.0002, 0.3332, 0.0574], ["N", 0.0, 0.5, 0.0718], ["N", 0.1667, 0.8333, 0.0718], ["N", 0.0, 0.0, 0.0718], ["N", 0.1667, 0.3333, 0.0718], ["N", 0.3333, 0.6667, 0.0718], ["N", 0.3333, 0.1667, 0.0718], ["N", 0.5, 0.5, 0.0718], ["N", 0.6667, 0.8333, 0.0718], ["N", 0.5, 0.0, 0.0718], ["N", 0.6667, 0.3333, 0.0718], ["N", 0.8333, 0.6667, 0.0718], ["N", 0.8333, 0.1667, 0.0718], ["Ga", 0.0, 0.5, 0.1152], ["Ga", 0.1667, 0.8333, 0.1152], ["Ga", 0.0, 0.0, 0.1152], ["Ga", 0.1667, 0.3333, 0.1152], ["Ga", 0.3333, 0.6667, 0.1152], ["Ga", 0.3333, 0.1667, 0.1152], ["Ga", 0.5, 0.5, 0.1152], ["Ga", 0.6667, 0.8333, 0.1152], ["Ga", 0.5, 0.0, 0.1152], ["Ga", 0.6667, 0.3333, 0.1152], ["Ga", 0.8333, 0.6667, 0.1152], ["Ga", 0.8333, 0.1667, 0.1152], ["N", 0.1667, 0.6667, 0.1294], ["N", 0.3333, 1.0, 0.1294], ["N", 0.1667, 0.1667, 0.1294], ["N", 0.3333, 0.5, 0.1294], ["N", 0.5, 0.8333, 0.1294], ["N", 0.5, 0.3333, 0.1294], ["N", 0.6667, 0.6667, 0.1294], ["N", 0.8333, 1.0, 0.1294], ["N", 0.6667, 0.1667, 0.1294], ["N", 0.8333, 0.5, 0.1294], ["N", 0.0, 0.8333, 0.1294], ["N", 1.0, 0.3333, 0.1294], ["Ga", 0.1667, 0.6667, 0.1728], ["Ga", 0.3333, 1.0, 0.1728], ["Ga", 0.1667, 0.1667, 0.1728], ["Ga", 0.3333, 0.5, 0.1728], ["Ga", 0.5, 0.8333, 0.1728], ["Ga", 0.5, 0.3333, 0.1728], ["Ga", 0.6667, 0.6667, 0.1728], ["Ga", 0.8333, 1.0, 0.1728], ["Ga", 0.6667, 0.1667, 0.1728], ["Ga", 0.8333, 0.5, 0.1728], ["Ga", 0.0, 0.8333, 0.1728], ["Ga", 1.0, 0.3333, 0.1728], ["N", 0.0, 0.5, 0.187], ["N", 0.1667, 0.8333, 0.187], ["N", 0.0, 0.0, 0.187], ["N", 0.1667, 0.3333, 0.187], ["N", 0.3333, 0.6667, 0.187], ["N", 0.3333, 0.1667, 0.187], ["N", 0.5, 0.5, 0.187], ["N", 0.6667, 0.8333, 0.187], ["N", 0.5, 0.0, 0.187], ["N", 0.6667, 0.3333, 0.187], ["N", 0.8333, 0.6667, 0.187], ["N", 0.8333, 0.1667, 0.187], ["Ga", 0.0, 0.5, 0.2304], ["Ga", 0.1667, 0.8333, 0.2304], ["Ga", 0.0, 0.0, 0.2304], ["Ga", 0.1667, 0.3333, 0.2304], ["Ga", 0.3333, 0.6667, 0.2304], ["Ga", 0.3333, 0.1667, 0.2304], ["Ga", 0.5, 0.5, 0.2304], ["Ga", 0.6667, 0.8333, 0.2304], ["Ga", 0.5, 0.0, 0.2304], ["Ga", 0.6667, 0.3333, 0.2304], ["Ga", 0.8333, 0.6667, 0.2304], ["Ga", 0.8333, 0.1667, 0.2304], ["N", 0.1667, 0.6667, 0.2446], ["N", 0.3333, 1.0, 0.2446], ["N", 0.1667, 0.1667, 0.2446], ["N", 0.3333, 0.5, 0.2446], ["N", 0.5, 0.8333, 0.2446], ["N", 0.5, 0.3333, 0.2446], ["N", 0.6667, 0.6667, 0.2446], ["N", 0.8333, 1.0, 0.2446], ["N", 0.6667, 0.1667, 0.2446], ["N", 0.8333, 0.5, 0.2446], ["N", 0.0, 0.8333, 0.2446], ["N", 1.0, 0.3333, 0.2446], ["H", 0.3333, 1.0, 0.2672], ["H", 0.1667, 0.1667, 0.2672], ["H", 0.3333, 0.5, 0.2672], ["H", 0.5, 0.8333, 0.2672], ["H", 0.6667, 0.6667, 0.2672], ["H", 0.6667, 0.1667, 0.2672], ["H", 0.8333, 0.5, 0.2672], ["H", 0.0, 0.8333, 0.2672], ["H", 1.0, 0.3333, 0.2672], ["O", 0.1451, 0.4734, 0.7161], ["O", 0.9095, 0.5591, 0.7181], ["Dy", 0.2553, 0.3567, 0.8099], ["Dy", 0.1252, 0.6469, 0.6905], ["O", 0.3736, 0.7839, 0.7848], ["Dy", 0.0435, 0.7035, 0.8188], ["O", 0.2956, 0.1757, 0.8899], ["Hf", 0.9772, 0.7408, 0.7435], ["O", 0.2124, 0.8833, 0.8465], ["O", 0.8466, 0.641, 0.9611], ["O", 0.4159, 0.6903, 0.905], ["Hf", 0.6692, 0.5123, 0.6905], ["O", 0.921, 0.5984, 0.778], ["O", 0.6691, 0.3734, 0.6615], ["O", 0.3996, 0.5227, 0.7758], ["O", 0.8172, 0.1841, 0.9584], ["O", 0.3664, 0.1687, 0.6604], ["O", 0.1719, 0.7544, 0.7385], ["O", 0.4999, 0.9814, 0.9598], ["Hf", 0.7496, 0.0586, 0.7435], ["O", 0.4892, 0.0028, 0.8342], ["O", 0.95, 0.2961, 0.8509], ["O", 0.0185, 0.4915, 0.9596], ["O", 0.7241, 0.2848, 0.8276], ["O", 0.6074, 0.3454, 0.7779], ["Dy", 0.5206, 0.8387, 0.6883], ["O", 0.7659, 0.0165, 0.829], ["Dy", 0.5644, 0.1663, 0.6835], ["Dy", 0.2355, 0.5762, 0.7604], ["Hf", 0.809, 0.6831, 0.8654], ["O", 0.3074, 0.1769, 0.9555], ["O", 0.8351, 0.6393, 0.9049], ["O", 0.6531, 0.788, 0.7881], ["Dy", 0.6232, 0.1563, 0.9283], ["O", 0.1667, 0.8485, 0.6667], ["O", 0.2212, 0.2145, 0.7728], ["O", 0.3856, 0.0868, 0.7771], ["Hf", 0.3563, 0.8196, 0.9345], ["Hf", 0.5279, 0.1786, 0.8091], ["O", 0.6245, 0.5339, 0.8528], ["O", 0.622, 0.0461, 0.7801], ["O", 0.2134, 0.7602, 0.9004], ["Hf", 0.5692, 0.6601, 0.7494], ["O", 0.9231, 0.1053, 0.7175], ["Dy", 0.9824, 0.2951, 0.6873], ["Dy", 0.0145, 0.6558, 0.9298], ["O", 0.3268, 0.658, 0.6668], ["O", 0.957, 0.4576, 0.9048], ["Dy", 0.3491, 0.5041, 0.9364], ["Hf", 0.1677, 0.0385, 0.858], ["Dy", 0.8469, 0.8744, 0.6909], ["Hf", 0.3631, 0.8603, 0.8671], ["Hf", 0.0661, 0.0868, 0.7468], ["O", 0.9956, 0.4799, 0.6628], ["Hf", 0.5532, 0.8825, 0.8097], ["Hf", 0.2065, 0.0423, 0.6859], ["Dy", 0.883, 0.2424, 0.8051], ["O", 0.517, 0.5267, 0.9626], ["Hf", 0.7788, 0.4208, 0.7514], ["O", 0.1621, 0.3301, 0.6624], ["Dy", 0.3904, 0.9379, 0.7498], ["O", 0.6789, 0.8427, 0.6619], ["O", 0.9526, 0.8212, 0.836], ["O", 0.3457, 0.6696, 0.9617], ["O", 0.8319, 0.2771, 0.7532], ["O", 0.5144, 0.5109, 0.6646], ["O", 0.1947, 0.817, 0.958], ["O", 0.0117, 0.8997, 0.7732], ["O", 0.0277, 0.0149, 0.6628], ["O", 0.6302, 0.3238, 0.8916], ["O", 0.5834, 0.0287, 0.719], ["Dy", 0.3277, 0.4695, 0.6927], ["O", 0.1529, 0.3285, 0.9574], ["O", 0.7853, 0.1713, 0.6645], ["O", 0.0722, 0.1192, 0.8349], ["O", 0.2163, 0.2032, 0.7143], ["O", 0.7607, 0.6698, 0.7316], ["O", 0.4902, 0.4859, 0.9039], ["O", 0.9093, 0.5641, 0.8508], ["O", 0.3616, 0.4453, 0.8528], ["O", 0.3635, 0.0717, 0.7154], ["O", 0.471, 0.9732, 0.9013], ["O", 0.0639, 0.2351, 0.9071], ["O", 0.8183, 0.6786, 0.6668], ["Dy", 0.9002, 0.0951, 0.8722], ["Hf", 0.8287, 0.363, 0.8688], ["O", 0.7973, 0.1914, 0.8993], ["O", 0.4781, 0.9707, 0.6605], ["O", 0.7061, 0.791, 0.8714], ["O", 0.0046, 0.0059, 0.9574], ["Hf", 0.4702, 0.3431, 0.8708], ["Dy", 0.414, 0.2633, 0.7452], ["Dy", 0.8719, 0.9195, 0.8058], ["O", 0.4205, 0.6789, 0.7262], ["O", 0.3966, 0.214, 0.8344], ["O", 0.6873, 0.8614, 0.7272], ["O", 0.9118, 0.0889, 0.7743], ["Dy", 0.6625, 0.4973, 0.9347], ["O", 0.4374, 0.748, 0.8452], ["O", 0.5025, 0.482, 0.7221], ["O", 0.6483, 0.3212, 0.9588], ["Hf", 0.1428, 0.1255, 0.9286], ["Hf", 0.5021, 0.6374, 0.8711], ["Hf", 0.9715, 0.3199, 0.9325], ["O", 0.6332, 0.3414, 0.7186], ["O", 0.1075, 0.421, 0.7951], ["O", 0.0409, 0.9205, 0.7176], ["O", 0.0344, 0.9847, 0.8913]]}, "structure_after_r2scan": {"lattice_angstrom": [[9.567, 5.524, 0.0], [-9.567, 5.524, 0.0], [0.0, 0.0, 45.092]], "sites_fractional": [["Ga", 0.9983, 0.4968, 0.6225], ["Ga", 0.1674, 0.8373, 0.6243], ["Ga", 0.0045, 0.0058, 0.6221], ["Ga", 0.1656, 0.3325, 0.6217], ["Ga", 0.3324, 0.6656, 0.6243], ["Ga", 0.34, 0.171, 0.6199], ["Ga", 0.5031, 0.5035, 0.6228], ["Ga", 0.6696, 0.8351, 0.6211], ["Ga", 0.4944, 0.9949, 0.6202], ["Ga", 0.6692, 0.3428, 0.6207], ["Ga", 0.8343, 0.6706, 0.6243], ["Ga", 0.8226, 0.1663, 0.6243], ["N", 0.1673, 0.6689, 0.6098], ["N", 0.33, 0.9984, 0.607], ["N", 0.1709, 0.1695, 0.6075], ["N", 0.3343, 0.5016, 0.6089], ["N", 0.4991, 0.8292, 0.6078], ["N", 0.5023, 0.3399, 0.6069], ["N", 0.6691, 0.6682, 0.608], ["N", 0.8356, 0.0057, 0.6087], ["N", 0.6604, 0.1691, 0.608], ["N", 0.8377, 0.5071, 0.6082], ["N", 0.0001, 0.835, 0.6091], ["N", 0.9956, 0.3292, 0.6083], ["Ga", 0.1672, 0.6675, 0.5657], ["Ga", 0.3322, 0.9991, 0.5643], ["Ga", 0.167, 0.1671, 0.5645], ["Ga", 0.3339, 0.5006, 0.5653], ["Ga", 0.4995, 0.8319, 0.5647], ["Ga", 0.5004, 0.3346, 0.5641], ["Ga", 0.6673, 0.6665, 0.5649], ["Ga", 0.8341, 0.0016, 0.5652], ["Ga", 0.6663, 0.1672, 0.5647], ["Ga", 0.8345, 0.5019, 0.5649], ["Ga", 1.0, 0.833, 0.5655], ["Ga", 0.999, 0.3323, 0.5651], ["N", 0.0, 0.5, 0.5504], ["N", 0.1667, 0.8333, 0.5504], ["N", 0.0, 0.0, 0.5504], ["N", 0.1667, 0.3333, 0.5504], ["N", 0.3333, 0.6667, 0.5504], ["N", 0.3333, 0.1667, 0.5504], ["N", 0.5, 0.5, 0.5504], ["N", 0.6667, 0.8333, 0.5504], ["N", 0.5, 0.0, 0.5504], ["N", 0.6667, 0.3333, 0.5504], ["N", 0.8333, 0.6667, 0.5504], ["N", 0.8333, 0.1667, 0.5504], ["Ga", 0.0, 0.5, 0.507], ["Ga", 0.1667, 0.8333, 0.507], ["Ga", 0.0, 0.0, 0.507], ["Ga", 0.1667, 0.3333, 0.507], ["Ga", 0.3333, 0.6667, 0.507], ["Ga", 0.3333, 0.1667, 0.507], ["Ga", 0.5, 0.5, 0.507], ["Ga", 0.6667, 0.8333, 0.507], ["Ga", 0.5, 0.0, 0.507], ["Ga", 0.6667, 0.3333, 0.507], ["Ga", 0.8333, 0.6667, 0.507], ["Ga", 0.8333, 0.1667, 0.507], ["N", 0.1667, 0.6667, 0.4928], ["N", 0.3333, 1.0, 0.4928], ["N", 0.1667, 0.1667, 0.4928], ["N", 0.3333, 0.5, 0.4928], ["N", 0.5, 0.8333, 0.4928], ["N", 0.5, 0.3333, 0.4928], ["N", 0.6667, 0.6667, 0.4928], ["N", 0.8333, 1.0, 0.4928], ["N", 0.6667, 0.1667, 0.4928], ["N", 0.8333, 0.5, 0.4928], ["N", 0.0, 0.8333, 0.4928], ["N", 1.0, 0.3333, 0.4928], ["Ga", 0.1667, 0.6667, 0.4494], ["Ga", 0.3333, 1.0, 0.4494], ["Ga", 0.1667, 0.1667, 0.4494], ["Ga", 0.3333, 0.5, 0.4494], ["Ga", 0.5, 0.8333, 0.4494], ["Ga", 0.5, 0.3333, 0.4494], ["Ga", 0.6667, 0.6667, 0.4494], ["Ga", 0.8333, 1.0, 0.4494], ["Ga", 0.6667, 0.1667, 0.4494], ["Ga", 0.8333, 0.5, 0.4494], ["Ga", 0.0, 0.8333, 0.4494], ["Ga", 1.0, 0.3333, 0.4494], ["N", 0.0, 0.5, 0.4352], ["N", 0.1667, 0.8333, 0.4352], ["N", 0.0, 0.0, 0.4352], ["N", 0.1667, 0.3333, 0.4352], ["N", 0.3333, 0.6667, 0.4352], ["N", 0.3333, 0.1667, 0.4352], ["N", 0.5, 0.5, 0.4352], ["N", 0.6667, 0.8333, 0.4352], ["N", 0.5, 0.0, 0.4352], ["N", 0.6667, 0.3333, 0.4352], ["N", 0.8333, 0.6667, 0.4352], ["N", 0.8333, 0.1667, 0.4352], ["Ga", 0.0, 0.5, 0.3918], ["Ga", 0.1667, 0.8333, 0.3918], ["Ga", 0.0, 0.0, 0.3918], ["Ga", 0.1667, 0.3333, 0.3918], ["Ga", 0.3333, 0.6667, 0.3918], ["Ga", 0.3333, 0.1667, 0.3918], ["Ga", 0.5, 0.5, 0.3918], ["Ga", 0.6667, 0.8333, 0.3918], ["Ga", 0.5, 0.0, 0.3918], ["Ga", 0.6667, 0.3333, 0.3918], ["Ga", 0.8333, 0.6667, 0.3918], ["Ga", 0.8333, 0.1667, 0.3918], ["N", 0.1667, 0.6667, 0.3776], ["N", 0.3333, 1.0, 0.3776], ["N", 0.1667, 0.1667, 0.3776], ["N", 0.3333, 0.5, 0.3776], ["N", 0.5, 0.8333, 0.3776], ["N", 0.5, 0.3333, 0.3776], ["N", 0.6667, 0.6667, 0.3776], ["N", 0.8333, 1.0, 0.3776], ["N", 0.6667, 0.1667, 0.3776], ["N", 0.8333, 0.5, 0.3776], ["N", 0.0, 0.8333, 0.3776], ["N", 1.0, 0.3333, 0.3776], ["H", 0.3333, 1.0, 0.355], ["H", 0.1667, 0.1667, 0.355], ["H", 0.3333, 0.5, 0.355], ["H", 0.5, 0.8333, 0.355], ["H", 0.6667, 0.6667, 0.355], ["H", 0.6667, 0.1667, 0.355], ["H", 0.8333, 0.5, 0.355], ["H", 0.0, 0.8333, 0.355], ["H", 1.0, 0.3333, 0.355], ["Ga", 0.0004, 0.4968, 0.9999], ["Ga", 0.171, 0.8326, 0.9982], ["Ga", 0.0022, 0.9986, 0.9975], ["Ga", 0.1628, 0.3295, 0.9992], ["Ga", 0.3311, 0.6632, 0.0019], ["Ga", 0.3307, 0.1686, 0.9957], ["Ga", 0.5017, 0.4999, 0.0019], ["Ga", 0.6669, 0.8316, 0.0074], ["Ga", 0.4997, 0.9996, 0.0003], ["Ga", 0.6656, 0.331, 0.9994], ["Ga", 0.8393, 0.6639, 0.9998], ["Ga", 0.8301, 0.1674, 0.999], ["N", 0.1661, 0.6655, 0.0146], ["N", 0.3336, 0.0028, 0.0127], ["N", 0.1655, 0.1654, 0.0134], ["N", 0.3313, 0.4962, 0.0144], ["N", 0.4994, 0.8318, 0.0151], ["N", 0.4979, 0.3304, 0.0137], ["N", 0.6721, 0.6672, 0.015], ["N", 0.8347, 0.0009, 0.013], ["N", 0.6649, 0.1644, 0.0144], ["N", 0.8332, 0.4947, 0.0147], ["N", 0.0044, 0.8342, 0.0131], ["N", 0.9981, 0.3292, 0.0143], ["Ga", 0.1656, 0.6667, 0.0575], ["Ga", 0.3326, 0.0011, 0.0564], ["Ga", 0.1674, 0.1668, 0.0565], ["Ga", 0.3322, 0.4986, 0.0576], ["Ga", 0.4985, 0.8336, 0.0587], ["Ga", 0.499, 0.3312, 0.0569], ["Ga", 0.6679, 0.6652, 0.0586], ["Ga", 0.8363, 0.0027, 0.0576], ["Ga", 0.6667, 0.167, 0.0574], ["Ga", 0.8332, 0.4987, 0.0574], ["Ga", 0.0013, 0.8339, 0.0566], ["Ga", 0.0002, 0.3332, 0.0573], ["N", 0.0, 0.5, 0.0718], ["N", 0.1667, 0.8333, 0.0718], ["N", 0.0, 0.0, 0.0718], ["N", 0.1667, 0.3333, 0.0718], ["N", 0.3333, 0.6667, 0.0718], ["N", 0.3333, 0.1667, 0.0718], ["N", 0.5, 0.5, 0.0718], ["N", 0.6667, 0.8333, 0.0718], ["N", 0.5, 0.0, 0.0718], ["N", 0.6667, 0.3333, 0.0718], ["N", 0.8333, 0.6667, 0.0718], ["N", 0.8333, 0.1667, 0.0718], ["Ga", 0.0, 0.5, 0.1152], ["Ga", 0.1667, 0.8333, 0.1152], ["Ga", 0.0, 0.0, 0.1152], ["Ga", 0.1667, 0.3333, 0.1152], ["Ga", 0.3333, 0.6667, 0.1152], ["Ga", 0.3333, 0.1667, 0.1152], ["Ga", 0.5, 0.5, 0.1152], ["Ga", 0.6667, 0.8333, 0.1152], ["Ga", 0.5, 0.0, 0.1152], ["Ga", 0.6667, 0.3333, 0.1152], ["Ga", 0.8333, 0.6667, 0.1152], ["Ga", 0.8333, 0.1667, 0.1152], ["N", 0.1667, 0.6667, 0.1294], ["N", 0.3333, 1.0, 0.1294], ["N", 0.1667, 0.1667, 0.1294], ["N", 0.3333, 0.5, 0.1294], ["N", 0.5, 0.8333, 0.1294], ["N", 0.5, 0.3333, 0.1294], ["N", 0.6667, 0.6667, 0.1294], ["N", 0.8333, 1.0, 0.1294], ["N", 0.6667, 0.1667, 0.1294], ["N", 0.8333, 0.5, 0.1294], ["N", 0.0, 0.8333, 0.1294], ["N", 1.0, 0.3333, 0.1294], ["Ga", 0.1667, 0.6667, 0.1728], ["Ga", 0.3333, 1.0, 0.1728], ["Ga", 0.1667, 0.1667, 0.1728], ["Ga", 0.3333, 0.5, 0.1728], ["Ga", 0.5, 0.8333, 0.1728], ["Ga", 0.5, 0.3333, 0.1728], ["Ga", 0.6667, 0.6667, 0.1728], ["Ga", 0.8333, 1.0, 0.1728], ["Ga", 0.6667, 0.1667, 0.1728], ["Ga", 0.8333, 0.5, 0.1728], ["Ga", 0.0, 0.8333, 0.1728], ["Ga", 1.0, 0.3333, 0.1728], ["N", 0.0, 0.5, 0.187], ["N", 0.1667, 0.8333, 0.187], ["N", 0.0, 0.0, 0.187], ["N", 0.1667, 0.3333, 0.187], ["N", 0.3333, 0.6667, 0.187], ["N", 0.3333, 0.1667, 0.187], ["N", 0.5, 0.5, 0.187], ["N", 0.6667, 0.8333, 0.187], ["N", 0.5, 0.0, 0.187], ["N", 0.6667, 0.3333, 0.187], ["N", 0.8333, 0.6667, 0.187], ["N", 0.8333, 0.1667, 0.187], ["Ga", 0.0, 0.5, 0.2304], ["Ga", 0.1667, 0.8333, 0.2304], ["Ga", 0.0, 0.0, 0.2304], ["Ga", 0.1667, 0.3333, 0.2304], ["Ga", 0.3333, 0.6667, 0.2304], ["Ga", 0.3333, 0.1667, 0.2304], ["Ga", 0.5, 0.5, 0.2304], ["Ga", 0.6667, 0.8333, 0.2304], ["Ga", 0.5, 0.0, 0.2304], ["Ga", 0.6667, 0.3333, 0.2304], ["Ga", 0.8333, 0.6667, 0.2304], ["Ga", 0.8333, 0.1667, 0.2304], ["N", 0.1667, 0.6667, 0.2446], ["N", 0.3333, 1.0, 0.2446], ["N", 0.1667, 0.1667, 0.2446], ["N", 0.3333, 0.5, 0.2446], ["N", 0.5, 0.8333, 0.2446], ["N", 0.5, 0.3333, 0.2446], ["N", 0.6667, 0.6667, 0.2446], ["N", 0.8333, 1.0, 0.2446], ["N", 0.6667, 0.1667, 0.2446], ["N", 0.8333, 0.5, 0.2446], ["N", 0.0, 0.8333, 0.2446], ["N", 1.0, 0.3333, 0.2446], ["H", 0.3333, 1.0, 0.2672], ["H", 0.1667, 0.1667, 0.2672], ["H", 0.3333, 0.5, 0.2672], ["H", 0.5, 0.8333, 0.2672], ["H", 0.6667, 0.6667, 0.2672], ["H", 0.6667, 0.1667, 0.2672], ["H", 0.8333, 0.5, 0.2672], ["H", 0.0, 0.8333, 0.2672], ["H", 1.0, 0.3333, 0.2672], ["O", 0.1477, 0.4746, 0.716], ["O", 0.9139, 0.5592, 0.7181], ["Dy", 0.2596, 0.3609, 0.8089], ["Dy", 0.129, 0.6476, 0.6904], ["O", 0.3756, 0.7834, 0.7845], ["Dy", 0.0495, 0.6967, 0.8187], ["O", 0.2974, 0.1737, 0.8895], ["Hf", 0.9815, 0.7402, 0.7431], ["O", 0.2171, 0.8781, 0.8465], ["O", 0.847, 0.6401, 0.9606], ["O", 0.4189, 0.6892, 0.904], ["Hf", 0.6711, 0.5127, 0.6901], ["O", 0.9239, 0.5985, 0.7778], ["O", 0.6698, 0.3732, 0.6613], ["O", 0.3995, 0.5231, 0.7754], ["O", 0.818, 0.1806, 0.9582], ["O", 0.3678, 0.1676, 0.6602], ["O", 0.1766, 0.7551, 0.7381], ["O", 0.5013, 0.9819, 0.9597], ["Hf", 0.7529, 0.0577, 0.7434], ["O", 0.4919, 0.9985, 0.8343], ["O", 0.9533, 0.2904, 0.8509], ["O", 0.0147, 0.4879, 0.9596], ["O", 0.7274, 0.2802, 0.8277], ["O", 0.6115, 0.3429, 0.7779], ["Dy", 0.5233, 0.8391, 0.6881], ["O", 0.7678, 0.0147, 0.8287], ["Dy", 0.5664, 0.1666, 0.6835], ["Dy", 0.2368, 0.578, 0.7601], ["Hf", 0.8138, 0.6768, 0.8647], ["O", 0.3078, 0.1757, 0.9553], ["O", 0.8373, 0.6311, 0.9041], ["O", 0.6557, 0.7857, 0.7877], ["Dy", 0.6267, 0.1549, 0.928], ["O", 0.1693, 0.8482, 0.6663], ["O", 0.2245, 0.214, 0.7729], ["O", 0.3896, 0.0864, 0.7767], ["Hf", 0.3576, 0.8198, 0.9345], ["Hf", 0.5315, 0.1743, 0.809], ["O", 0.6293, 0.5285, 0.8524], ["O", 0.6234, 0.0445, 0.7799], ["O", 0.2155, 0.7577, 0.9006], ["Hf", 0.5712, 0.6608, 0.7488], ["O", 0.9251, 0.1027, 0.7174], ["Dy", 0.9852, 0.295, 0.6877], ["Dy", 0.0159, 0.6507, 0.9294], ["O", 0.3296, 0.6578, 0.6666], ["O", 0.966, 0.4546, 0.9042], ["Dy", 0.3514, 0.504, 0.9356], ["Hf", 0.1734, 0.0347, 0.8574], ["Dy", 0.8483, 0.8717, 0.6915], ["Hf", 0.3676, 0.8547, 0.8673], ["Hf", 0.0688, 0.0853, 0.7471], ["O", 0.9988, 0.48, 0.6628], ["Hf", 0.5556, 0.8798, 0.8095], ["Hf", 0.2084, 0.0418, 0.6858], ["Dy", 0.8853, 0.2381, 0.8052], ["O", 0.5185, 0.5259, 0.962], ["Hf", 0.7821, 0.4192, 0.7514], ["O", 0.1639, 0.3304, 0.6624], ["Dy", 0.3961, 0.9385, 0.7494], ["O", 0.6813, 0.8418, 0.6619], ["O", 0.9566, 0.8128, 0.8348], ["O", 0.3487, 0.6696, 0.9613], ["O", 0.8356, 0.2761, 0.7528], ["O", 0.5156, 0.5113, 0.6644], ["O", 0.195, 0.8161, 0.9577], ["O", 0.0125, 0.8998, 0.7725], ["O", 0.0291, 0.0136, 0.6629], ["O", 0.6328, 0.3197, 0.8917], ["O", 0.5882, 0.0304, 0.7186], ["Dy", 0.33, 0.4702, 0.6929], ["O", 0.1552, 0.3343, 0.9574], ["O", 0.7885, 0.1733, 0.6645], ["O", 0.0701, 0.1091, 0.8351], ["O", 0.2195, 0.2029, 0.7144], ["O", 0.766, 0.6749, 0.7296], ["O", 0.4923, 0.4839, 0.9035], ["O", 0.9127, 0.5572, 0.8504], ["O", 0.3685, 0.443, 0.8518], ["O", 0.3681, 0.0733, 0.7151], ["O", 0.4732, 0.9715, 0.9012], ["O", 0.0656, 0.2283, 0.9074], ["O", 0.8201, 0.6782, 0.6663], ["Dy", 0.9032, 0.0897, 0.8719], ["Hf", 0.8318, 0.3572, 0.8688], ["O", 0.801, 0.188, 0.8992], ["O", 0.4807, 0.9712, 0.6603], ["O", 0.7127, 0.7878, 0.8697], ["O", 0.0046, 0.0054, 0.9572], ["Hf", 0.4727, 0.3392, 0.8705], ["Dy", 0.4169, 0.2617, 0.7451], ["Dy", 0.8741, 0.9157, 0.8062], ["O", 0.4217, 0.6781, 0.726], ["O", 0.3991, 0.2068, 0.8346], ["O", 0.6871, 0.8607, 0.7268], ["O", 0.9134, 0.0859, 0.7744], ["Dy", 0.6638, 0.4944, 0.9343], ["O", 0.4417, 0.7435, 0.8446], ["O", 0.5053, 0.4824, 0.7222], ["O", 0.6502, 0.3198, 0.9587], ["Hf", 0.1439, 0.1173, 0.9276], ["Hf", 0.5076, 0.6343, 0.8705], ["Hf", 0.9746, 0.3164, 0.9326], ["O", 0.6373, 0.3433, 0.7186], ["O", 0.1088, 0.4212, 0.7949], ["O", 0.0459, 0.9199, 0.7173], ["O", 0.0397, 0.9772, 0.891]]}, "definitions": "The barrier for holes is the channel's valence edge less the insulator's, and that for electrons is the insulator's conduction edge less the channel's. By our own rule, the glass's valence edge passes over one filled level for every 20 anions, which in oxides usually puts it 0.2 to 0.7 eV under the highest, and with nitrogen can put it further. Its conduction edge passes over up to as many empty levels that are spread over fewer than ten atoms.", "run_times": ["r²SCAN and HSE06 on the channel's crystal in our DFT code (4 atoms): 11 s on 16 vCPUs (Intel Xeon).", "melt, quench and vibrations of the glass with PET-MAD, 6 runs (99 atoms): 1,688 to 2,262 s each on 4 vCPUs (AMD EPYC).", "r²SCAN relaxation of the glass in our DFT code, 6 runs (99 atoms): 169 to 679 s each on 16 vCPUs (Intel Xeon).", "levels of the glass in our DFT code, once with HSE06 and twice with dielectric-dependent PBE0, 6 runs (99 atoms): 521 to 1,152 s each on 16 vCPUs (Intel Xeon).", "melt and quench of the insulator on the channel with PET-MAD, 10 runs (276 atoms): 483 to 1,301 s each on 16 vCPUs (AMD EPYC, Intel Xeon).", "r²SCAN relaxation of the stack in our DFT code, 10 runs (366 atoms): 375 to 997 s each on 16 vCPUs (Intel Xeon)."]}